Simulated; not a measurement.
{"material": "MgCu2", "structure_type": "space group Fd-3m", "space_group": "Fd-3m (227)", "method": "Plane-wave PAW DFT, on a perfect, fully ordered crystal. r²SCAN, PBEsol and RPBE each relaxed it at 0 K within its space group, and searched its primitive cell for a lower electronic or magnetic state. Each keeps its own lattice. The main method is r²SCAN, whose lattice and moments any further method takes, with no such search. Spin–orbit coupling is left out unless it's named. Each film or square line is a flawless single crystal at 295 K, with the bulk's bands, and with walls that are assumed to scatter every electron diffusely. Grain boundaries, liners, surface states and confinement are left out, so the narrowest widths only show that model's limit. It's solved in the relaxation-time approximation, in which each state takes the transport time of the nearest patch of the Fermi surface in the bulk's full Boltzmann solution for scattering by phonons. A mean is over 192 evenly spread orientations, as for long grains in series.", "lab_check": "This model passed its lab check on elemental metals' films. With diffuse faces the main method differed from 16 measured rises in resistivity of thin single-crystal films, of 6 elemental metals and nearly all from one laboratory, by 39% on average (12 too low), where our limit for passing is 50%, and gave about half of the one magnet's. It differed from 12 less certain values by a factor of 1.5 on average. An earlier study of this model missed a stricter limit on more films. Lines are unchecked. No compound has a firm check.", "conventional_cell_by_method": {"r²SCAN": {"a_A": 6.957}, "PBEsol": {"a_A": 6.9354}, "RPBE": {"a_A": 7.1284}}, "primitive_cell_in_r²SCAN": {"vectors_A": [[0.0, 3.4785, 3.4785], [3.4785, 0.0, 3.4785], [3.4785, 3.4785, 0.0]], "fractional_sites": [["Mg", 0.75, 0.75, 0.75], ["Mg", 0.5, 0.5, 0.5], ["Cu", 0.125, 0.125, 0.125], ["Cu", 0.125, 0.125, 0.625], ["Cu", 0.125, 0.625, 0.125], ["Cu", 0.625, 0.125, 0.125]]}, "largest_difference_from_a_fuller_solution_on_the_Cartesian_axes_at_5_to_20_nm_percent": {"r²SCAN": 0.9, "PBEsol": 1.1, "RPBE": 1.4}, "widths_nm": [2, 3, 4, 5, 7, 10, 15, 20, 30, 50], "mean_resistivity_uohm_cm": {"r²SCAN": {"bulk": 4.48, "film": [21.1, 16.2, 13.6, 12.0, 9.99, 8.43, 7.14, 6.47, 5.79, 5.23], "line": [43.8, 31.0, 24.5, 20.5, 16.0, 12.5, 9.82, 8.45, 7.07, 5.97]}, "PBEsol": {"bulk": 4.41, "film": [21.1, 16.2, 13.6, 11.9, 9.95, 8.38, 7.09, 6.41, 5.72, 5.16], "line": [44.1, 31.1, 24.6, 20.6, 16.0, 12.5, 9.8, 8.41, 7.02, 5.91]}, "RPBE": {"bulk": 4.56, "film": [21.9, 16.8, 14.1, 12.4, 10.3, 8.7, 7.36, 6.65, 5.93, 5.35], "line": [46.1, 32.5, 25.7, 21.5, 16.7, 13.1, 10.2, 8.74, 7.29, 6.13]}}, "least_and_most_of_the_orientations_tried_in_r²SCAN_uohm_cm": {"film": {"5 nm": [9.65, 15.6], "10 nm": [7.33, 10.0], "20 nm": [6.0, 7.12]}, "line": {"5 nm": [16.0, 23.8], "10 nm": [10.6, 14.1], "20 nm": [7.66, 9.15]}}, "by_top_face_in_r²SCAN_uohm_cm": {"(001), with the current along [110]": {"film": {"5 nm": 9.94, "10 nm": 7.66, "20 nm": 6.25}, "line": {"5 nm": 16.1, "10 nm": 10.6, "20 nm": 7.71}}, "(001), with the current at right angles to [110]": {"film": {"5 nm": 9.94, "10 nm": 7.66, "20 nm": 6.25}, "line": {"5 nm": 16.1, "10 nm": 10.6, "20 nm": 7.71}}, "(110), with the current along [1-10]": {"film": {"5 nm": 11.8, "10 nm": 8.31, "20 nm": 6.4}, "line": {"5 nm": 16.1, "10 nm": 10.6, "20 nm": 7.71}}, "(110), with the current at right angles to [1-10]": {"film": {"5 nm": 15.6, "10 nm": 10.0, "20 nm": 7.12}, "line": {"5 nm": 23.8, "10 nm": 14.1, "20 nm": 9.15}}, "(111), with the current along [10-1]": {"film": {"5 nm": 9.68, "10 nm": 7.33, "20 nm": 6.0}, "line": {"5 nm": 16.0, "10 nm": 10.6, "20 nm": 7.66}}, "(111), with the current at right angles to [10-1]": {"film": {"5 nm": 9.68, "10 nm": 7.33, "20 nm": 6.0}, "line": {"5 nm": 21.7, "10 nm": 13.0, "20 nm": 8.6}}}, "mean_resistivity_of_a_10_nm_line": {"range_across_methods_as_percent_of_their_mean": 4.1, "over_copper's_in_the_same_functional": {"r²SCAN": 1.54, "PBEsol": 1.56, "RPBE": 1.51}}, "mean_resistivity_of_a_5_nm_line": {"range_across_methods_as_percent_of_their_mean": 4.6, "over_copper's_in_the_same_functional": {"r²SCAN": 1.42, "PBEsol": 1.44, "RPBE": 1.39}}, "run_times": ["r²SCAN relaxation of the crystal, with a search for lower electronic states, in the DFT code (6 atoms): 28 s on 32 vCPUs (AMD EPYC).", "PBEsol relaxation of the crystal, with a search for lower electronic states, in the DFT code (6 atoms): 20 s on 32 vCPUs (AMD EPYC).", "RPBE relaxation of the crystal, with a search for lower electronic states, in the DFT code (6 atoms): 35 s on 32 vCPUs (AMD EPYC).", "r²SCAN phonons and phonon-limited resistivity, in the DFT code (6 atoms): 503 s on 32 vCPUs (AMD EPYC).", "PBEsol phonons and phonon-limited resistivity, in the DFT code (6 atoms): 322 s on 32 vCPUs (AMD EPYC).", "RPBE phonons and phonon-limited resistivity, in the DFT code (6 atoms): 397 s on 32 vCPUs (AMD EPYC)."]}